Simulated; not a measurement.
{"property": "migration barrier of a dopant or an impurity", "host": "ZrO2", "host_structure": "monoclinic", "guest": "Pd", "defect": "interstitial Pd", "charge": 0, "unpaired_electrons": 0, "choice_of_charge": "A rough first look in r²SCAN tried the charges +2, +1 and 0. This one was taken as the lowest of those over part of the gap. It needn't be the stable one at a given Fermi level.", "definition": "The highest point of the lowest path that was found on which the guest can travel without end in at least one direction, counted from the defect's lowest form (a form is a relaxed local minimum), at a fixed charge and spin. As for diffusion in equilibrium, the path needn't pass through that form, though a guest that starts there has to get out of it first. The guest may take a host atom's site while that atom stays beside it (within 3.3 Å for the lowest form, unless the path has a lower one, and about 4.7 Å on the way, or 0.3 Å more in the larger cell). It leaves out the energy to form the defect, and any trapping at others.", "method": "Plane-wave PAW DFT in our DFT code, on the host's r²SCAN lattice, with the supercell fixed and all atoms free. Forms were relaxed from many starts and joined by climbing-image elastic bands, in r²SCAN at 420 eV, in 96 sites with one mean-value k-point. The search then went on from its low forms and hops in 240 sites with the Γ point. In all it took 126 relaxations and 81 bands in r²SCAN. r²SCAN's barrier is from single points on the deciding structures, at 520 eV with one mean-value k-point. HSE06's adds to each of those the change from r²SCAN to HSE06 in the 96-site cell, where both relaxed the forms and the bands. HSE06 had no search of its own. The barrier has no spin polarisation. Single points at 420 eV, with the searches' k-points, then tested the lowest form and the highest saddle against r²SCAN's triplet and, if that lay under 2.5 eV above, against a start with opposite spins. Warnings about magnetism can come from those. There is no zero-point, thermal, spin–orbit or added dispersion term.", "known_errors": "Against measured barriers of interstitials, r²SCAN missed 13 in covalent semiconductors, mostly silicon, by 0.11 eV on average (at worst 0.75 too low); 5 of H, Li and He in TiO₂, SnO₂ and In₂O₃ by 0.42 eV on average (at worst 1.15 too low); and 10 loosely measured ones, most in nitrides, by 0.43 eV on average (at worst 1.15 too low). HSE06 did about as well. None was of a halogen or in HfO₂, ZrO₂ or Al₂O₃, and a measured barrier can include trapping or be along a harder direction. The search can miss a lower form or path. A second one, with other random starts and twice the effort, moved 3 of 97 barriers by over 0.1 eV. VASP, on the same structures, came within 0.02 eV of 18 r²SCAN barriers of closed-shell defects in hosts with a gap, on average, and 0.11 at worst.", "migration_barrier_eV": {"r2SCAN": 2.36, "HSE06": 2.23}, "r2SCAN_barrier_is_for_travel": "within the (1 0 0) plane", "directions": {"about": "These are r²SCAN's as relaxed, and those by extent count from form A. Directions and planes are in the conventional cell, and stand for their equivalents, which together may span more dimensions than one path does. All but the lowest had a lighter search, and so are upper bounds.", "r2SCAN_barriers_by_extent_of_travel_eV": {"within the (1 0 0) plane": 2.36, "in all three dimensions": 2.6}}, "path": {"about": "Structures and energies here are r²SCAN's as relaxed, before the final single points, and energies count from form A. A letter stands for all of a form's copies by symmetry, and a hop may be taken either way. Up to five of the lowest forms are listed, with those on the path. Other atoms than those named may lie well off their sites.", "forms": {"A": {"r2SCAN_energy_eV": 0.0, "is": "Pd between the sites. Nearest to the guest are 3 O at 2.07 to 2.18 Å and 1 O at 2.53 Å."}, "B": {"r2SCAN_energy_eV": 1.81, "is": "Pd between the sites. Nearest to the guest are 2 O at 1.99 to 2.00 Å and 1 O at 2.46 Å."}, "C": {"r2SCAN_energy_eV": 2.03, "is": "Pd between the sites. Nearest to the guest are 2 O at 1.96 to 2.02 Å."}, "D": {"r2SCAN_energy_eV": 2.21, "is": "Pd between the sites, with a displaced Zr atom 2.5 Å from it. Nearest to the guest are 4 O at 2.12 to 2.34 Å, 1 Zr at 2.52 Å and 1 O at 2.63 Å."}, "E": {"r2SCAN_energy_eV": 2.44, "is": "Pd between the sites. Nearest to the guest are 4 O at 2.07 to 2.35 Å."}}, "hops": [{"hop": 1, "between": ["A", "A"], "largest_moves": "Pd by 3.3 Å", "r2SCAN_energies_along_it_eV": [0.0, 0.27, 1.08, 2.0, 2.36, 1.85, 1.21, 0.33, 0.0], "is_the_highest": true}], "a_sequence_of_hops_that_repeats": [1], "at_the_highest_saddle": "Nearest to the guest are 4 O at 2.03 to 2.34 Å and 2 Zr at 2.39 to 2.42 Å."}, "r2SCAN_as_relaxed_by_sites_in_the_supercell_eV": {"96": 2.36, "240": 2.36, "96, for the larger cell's form and saddle": 2.42}, "structures": {"about": "The cells are the host's r²SCAN ones. The atoms are those within 4.5 Å of the guest, in Å from it, as r²SCAN relaxed them. The saddle needn't lie beside the lowest form.", "space_group": "P2_1/c (14)", "conventional_cell_ang": [[5.154, 0.0, 0.0], [0.0, 5.226, 0.0], [-0.872, 0.0, 5.259]], "supercell_ang": [[-3.41, 10.451, -10.518], [3.41, 10.451, 10.518], [14.59, 0.0, 5.259]], "lowest_form": ["Pd 0.00 0.00 0.00", "O 0.77 1.47 -1.25", "O -1.75 -0.95 0.86", "O 1.33 -1.71 -0.25", "O -1.32 -1.13 -1.84", "Zr 2.45 0.12 -0.88", "Zr -1.11 0.58 2.33", "O 0.66 -0.57 2.53", "O 0.07 2.17 1.64", "Zr -0.60 -2.63 -0.44", "Zr -0.65 2.73 -0.33", "O -2.31 1.64 0.65", "Zr -2.85 0.10 -0.81", "Zr -0.17 0.56 -3.04", "O -1.74 1.64 -2.02", "O 1.56 -0.54 -2.73", "Zr 1.88 -2.10 1.80", "O 2.98 1.60 0.59", "O 0.12 -3.16 1.52", "O 3.47 -0.94 0.83", "O 1.08 3.86 -0.04", "Zr 1.86 3.16 1.83", "O -2.17 -1.02 3.48", "O -4.05 -1.43 -0.10", "Zr -3.31 -2.08 1.82", "O -2.19 -3.66 0.59", "O 0.53 -4.17 -1.09", "O 3.46 1.65 -2.06", "O -0.32 1.18 4.21", "O 2.52 1.65 3.23", "O 1.04 2.02 -3.80", "O 3.94 -1.05 -1.83"], "highest_saddle": ["Pd 0.00 0.00 0.00", "O 1.91 -0.70 -0.06", "O -1.32 -0.67 -1.50", "O -1.73 0.47 1.32", "O -0.75 2.19 -0.34", "Zr 0.10 1.63 1.74", "Zr 0.64 -1.92 -1.33", "Zr -2.45 1.01 -0.74", "O 0.83 -0.04 2.88", "O 1.70 -0.13 -2.50", "O 1.67 2.50 0.56", "Zr 2.89 0.95 -0.76", "O -1.04 -2.29 2.15", "Zr 2.41 -1.28 1.87", "O -0.60 -3.29 -0.51", "O 1.72 -2.95 0.51", "Zr -2.78 -1.22 1.89", "Zr 0.56 3.55 -1.14", "O 3.56 0.40 1.27", "O 2.14 2.44 -2.12", "O -3.94 -0.17 0.23", "O -0.17 -2.37 -3.18", "O -1.08 3.09 2.27", "Zr -1.93 -1.22 -3.40", "Zr 0.12 -3.87 1.47", "O -0.72 0.28 -4.09", "Zr 1.02 1.38 -3.80", "O -0.20 2.87 -3.04", "O 2.24 -2.87 -2.23", "O -3.55 -0.08 -2.41", "O 1.29 2.54 3.23", "O -3.49 2.56 0.48", "O 1.28 -2.77 3.11", "O -2.04 -0.60 3.83", "O -3.43 -2.70 0.46", "Zr -0.29 -1.65 4.09", "O 4.11 -0.47 -1.57", "O -3.02 2.45 -2.15"]}, "warnings_in_any_run_including_those_set_aside": {"cutoff_below_recommended": "The cutoff of 420 eV is below the recommended 500 eV.", "changed_orbitals": "An atom's p, d or f electrons moved to other orbitals or atoms between two SCF runs.", "neb_end_point": "The last end point is at least 1.919 eV higher than another geometry on the same side of the energy maximum, so the barrier from this end point is underestimated."}, "run_times": ["a first look at one charge, with several r²SCAN relaxations side by side, in our DFT code (97 atoms): 434 s on 16 vCPUs (AMD EPYC).", "a stretch of the search, which is many r²SCAN relaxations and elastic bands, in our DFT code, 3 runs (97 to 241 atoms): 4,210 to 6,590 s each on 16 vCPUs (AMD EPYC).", "r²SCAN single point, in our DFT code, 2 runs (97 atoms): 22 to 23 s each on 16 vCPUs (AMD EPYC).", "r²SCAN single point, at the higher cutoff and on the finer mesh, in our DFT code, 5 runs (241 atoms): 79 to 94 s each on 16 vCPUs (AMD EPYC).", "relaxations in r²SCAN and then in HSE06, in our DFT code (97 atoms): 111 s on 16 vCPUs (AMD EPYC).", "elastic bands in r²SCAN and then in HSE06, with their ends' relaxations, in our DFT code, 4 runs (97 atoms): 504 to 745 s each on 16 vCPUs (AMD EPYC).", "HSE06 single point, in our DFT code (97 atoms): 80 s on 16 vCPUs (AMD EPYC).", "r²SCAN single points that test a closed shell against spin-polarised states, in our DFT code, 3 runs (97 to 241 atoms): 62 to 185 s each on 16 vCPUs (AMD EPYC)."]}